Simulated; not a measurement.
{"formula": "ZrIr", "space_group": "Pm-3m", "property": "relaxed structure and ground state", "method": {"name": "r²SCAN", "program": "VASP 6.6.1", "in_general": "The crystal is relaxed with density functional theory in VASP, a plane-wave PAW code, using r²SCAN, a meta-GGA functional, with spin. DFT starts from a learned potential's guess (PET-MAD or PET-OMat) where that lies near the starting structure, and from the starting structure too where the guess goes far. A few collinear magnetic orders are tried wherever a moment survives, and the relaxation keeps the starting symmetry unless such an order lowers it. All this is at 0 K, for perfectly ordered crystals, without zero-point energy, spin–orbit coupling, a Hubbard U or long-range dispersion forces. VASP gives the energies, forces and stresses, and our own optimiser moves the atoms and the cell, with the stress corrected for the finite cutoff."}, "structure": {"cell": {"a": 3.293}, "sites": [["Zr", "1a", 0, 0, 0], ["Ir", "1b", 0.5, 0.5, 0.5]], "relaxed_in": "r²SCAN", "starting_structure": "a calculated one from the Materials Project", "before_relaxation": {"space_group": "Pm-3m", "cell": {"a": 3.317}, "sites": [["Zr", "1a", 0, 0, 0], ["Ir", "1b", 0.5, 0.5, 0.5]]}}, "values": {"volume_Å3_per_atom": 17.85, "density_g_per_cm3": 13.18, "formation_energy_eV_per_atom": -0.846, "cohesive_energy_eV_per_atom": 7.23, "band_gap_eV": 0.0, "magnetic_order": "none"}, "notes_on_the_results": {"notes": ["Relaxed ZrIr: space group Pm-3m, 2 atoms in the primitive cell, 17.85 Å³ per atom, 13.18 g/cm³", "Neighbours: Zr has 8 Ir at 2.85 Å and 6 Zr at 3.29 Å. Ir has 8 Zr at 2.85 Å and 6 Ir at 3.29 Å.", "Formation energy: −0.846 eV per atom, from ω-Zr (space group P6/mmm, lower in r²SCAN than its usual form) and fcc Ir (space group Fm-3m).", "Cohesive energy: 7.23 eV per atom, from free atoms. The elements' own are Zr 5.68, Ir 7.09. These all leave out spin–orbit coupling, which usually lowers a free atom's energy more than a bound one's, and so would probably lower the crystal's cohesive energy by up to about 0.42 eV per atom.", "Magnetism: no moments. Weak ones appear on a coarse mesh of k-points, but not on the finest.", "Band gap (r²SCAN): none, so it is a metal. The density of states at the Fermi level, averaged over about 0.1 eV, is 0.88 per eV per atom."]}, "run_times": {"this_calculation": ["The learned potential PET-MAD, first guess at the structure, which DFT may not use (2 atoms): 11 s on 4 vCPUs (Intel Xeon).", "VASP, r²SCAN single point, 7 runs (light settings): from 21 s (2 atoms, 128 k-points, spin-polarised) to 3.3 min (4 atoms, 512 k-points, spin-polarised) on 4 vCPUs (AMD EPYC), summing to 11 min.", "The learned potential PET-OMat, finite-difference Hessian to precondition DFT's relaxation, 5 runs (2 atoms): 10 to 12 s each on 4 vCPUs (AMD EPYC), summing to 52 s.", "VASP, r²SCAN relaxation, 3 runs (2 atoms): from 40 s (3,456 k-points, 1 step) to 2.2 min (1,372 k-points, spin-polarised, 2 steps) on 4 vCPUs (AMD EPYC), summing to 4.5 min.", "VASP, r²SCAN relaxation, 2 runs (2 atoms, 3,456 k-points, spin-polarised, 1 step): 43 to 50 s each on 16 vCPUs (AMD EPYC).", "VASP, r²SCAN single point with band energies (2 atoms, 1,372 k-points, bands at 118 k-points): 35 s on 4 vCPUs (AMD EPYC).", "Together these used 92 vCPU-minutes."]}}